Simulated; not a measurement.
{"material": "amorphous Ge₀.₅Ta₀.₅O₁.₃₇N₀.₅₉ on 4H-SiC", "family": "amorphous insulators on GaN and silicon carbide", "design": {"channel": "4H-SiC", "host": "Ta", "guest": "Ge", "share": 0.5, "nitrogen": 0.3}, "what": "one periodic stack of amorphous Ge₀.₅Ta₀.₅O₁.₃₇N₀.₅₉ and 4H-SiC(0001), with two interfaces", "formula": "Ta17C120Ge17H24N23O54Si120", "method": "Quenched from the melt with the learned potential PET-MAD, and partly relaxed in r²SCAN with the channel's inner planes held. The barriers use this stack's line-up, HSE06 edges for the channel, and dielectric-dependent PBE0 edges for the vibrating glass. The channel is two mirrored halves, whose backs are capped with hydrogen and face each other across a gap.", "check_against_measurements": {"summary": "Barriers for holes were compared with 18 photoemission values from three groups, mostly of simple oxides on GaN. A change of insulator within one group's values was 0.63 eV off, against 1.03 eV for predicting no change, but among the metal oxides alone it was hardly better than predicting no change. Barriers for electrons failed the same check (1.6 eV off, no better than no change), and oxynitrides, the interface's own dipole and the other properties are unchecked.", "properties": {"barrier for holes": {"bar": "missed, with an error in a change of 0.63 eV, where 0.5 was allowed and predicting no change gives 1.03", "least_change_taken_as_resolved": "0.65 eV"}}, "failed": {"barrier for electrons": "an error in a change of 1.63 eV, against a bar of 0.50 and 1.60 for predicting no change"}}, "known_limit": "Against 12 measured cases on GaN and SiC, ten of this method's conduction edges were within about 0.8 eV, as often high as low. MgO's was about 3 eV too low, and that of an oxide of Al and Ti 1.5 eV too high. So a change in the barrier for electrons between insulators was no better than predicting none.", "caveats": ["By our own rule, a cell is partly crystallised if its cations' strongest Bragg peak is over half a perfect crystal's. Glassy ones have 0.15 to 0.4 of it, and some lie between.", "The hybrid's gaps of these glasses can miss those of real films by about 2 eV either way. Silica's is 9.9 eV against a measured 8.9 (Afanas'ev and Stesmans, 2000), and MgO's barriers on GaN are 2.3 eV for holes and 0.1 for electrons, against a measured 1.2 and 2.8 (Supardan and colleagues, 2019)."], "quench_ps": 13.8, "partly_crystallised": false, "strongest_bragg_peak_of_the_cations": 0.311, "barriers_ev": {"electrons": 0.156, "holes": 1.266}, "r2scan_gap_at_one_k_point_ev": 2.324, "largest_force_left_ev_angstrom": 0.118, "structure_from_learned_potential": {"lattice_angstrom": [[9.228, 5.328, 0.0], [-9.228, 5.328, 0.0], [0.0, 0.0, 45.607]], "sites_fractional": [["Si", 0.9974, 0.5003, 0.6007], ["Si", 0.1636, 0.8336, 0.6008], ["Si", 0.0004, 0.9992, 0.5998], ["Si", 0.1648, 0.3333, 0.5994], ["Si", 0.3284, 0.6685, 0.6014], ["Si", 0.3278, 0.1681, 0.5982], ["Si", 0.4962, 0.4989, 0.6027], ["Si", 0.6597, 0.829, 0.6016], ["Si", 0.5001, 0.0088, 0.6034], ["Si", 0.666, 0.3353, 0.6006], ["Si", 0.8332, 0.6688, 0.6014], ["Si", 0.8386, 0.1654, 0.6035], ["C", 0.1639, 0.6673, 0.5871], ["C", 0.3323, 0.001, 0.5877], ["C", 0.1625, 0.1669, 0.5851], ["C", 0.3327, 0.5027, 0.5873], ["C", 0.4966, 0.8379, 0.5886], ["C", 0.4988, 0.335, 0.5868], ["C", 0.6638, 0.6645, 0.5881], ["C", 0.8299, 0.997, 0.5882], ["C", 0.6702, 0.1681, 0.5888], ["C", 0.8319, 0.5017, 0.5875], ["C", 0.9987, 0.8329, 0.5862], ["C", 0.9975, 0.3333, 0.5873], ["Si", 0.1663, 0.6667, 0.5457], ["Si", 0.3334, 0.9997, 0.5459], ["Si", 0.1657, 0.1666, 0.5447], ["Si", 0.3337, 0.5008, 0.5459], ["Si", 0.4993, 0.8346, 0.5465], ["Si", 0.5001, 0.3344, 0.5456], ["Si", 0.666, 0.666, 0.5462], ["Si", 0.8323, 0.9994, 0.5462], ["Si", 0.6676, 0.1664, 0.5465], ["Si", 0.8331, 0.5005, 0.5459], ["Si", 0.9997, 0.8331, 0.5454], ["Si", 0.999, 0.333, 0.5458], ["C", 0.1667, 0.5, 0.532], ["C", 0.3333, 0.8333, 0.532], ["C", 0.1667, 1.0, 0.532], ["C", 0.3333, 0.3333, 0.532], ["C", 0.5, 0.6667, 0.532], ["C", 0.5, 0.1667, 0.532], ["C", 0.6667, 0.5, 0.532], ["C", 0.8333, 0.8333, 0.532], ["C", 0.6667, 1.0, 0.532], ["C", 0.8333, 0.3333, 0.532], ["C", 0.0, 0.6667, 0.532], ["C", 0.0, 0.1667, 0.532], ["Si", 0.1667, 0.5, 0.4905], ["Si", 0.3333, 0.8333, 0.4905], ["Si", 0.1667, 1.0, 0.4905], ["Si", 0.3333, 0.3333, 0.4905], ["Si", 0.5, 0.6667, 0.4905], ["Si", 0.5, 0.1667, 0.4905], ["Si", 0.6667, 0.5, 0.4905], ["Si", 0.8333, 0.8333, 0.4905], ["Si", 0.6667, 1.0, 0.4905], ["Si", 0.8333, 0.3333, 0.4905], ["Si", 0.0, 0.6667, 0.4905], ["Si", 0.0, 0.1667, 0.4905], ["C", 0.1667, 0.6667, 0.4766], ["C", 0.3333, 0.0, 0.4766], ["C", 0.1667, 0.1667, 0.4766], ["C", 0.3333, 0.5, 0.4766], ["C", 0.5, 0.8333, 0.4766], ["C", 0.5, 0.3333, 0.4766], ["C", 0.6667, 0.6667, 0.4766], ["C", 0.8333, 0.0, 0.4766], ["C", 0.6667, 0.1667, 0.4766], ["C", 0.8333, 0.5, 0.4766], ["C", 0.0, 0.8333, 0.4766], ["C", 0.0, 0.3333, 0.4766], ["Si", 0.1667, 0.6667, 0.4352], ["Si", 0.3333, 0.0, 0.4352], ["Si", 0.1667, 0.1667, 0.4352], ["Si", 0.3333, 0.5, 0.4352], ["Si", 0.5, 0.8333, 0.4352], ["Si", 0.5, 0.3333, 0.4352], ["Si", 0.6667, 0.6667, 0.4352], ["Si", 0.8333, 0.0, 0.4352], ["Si", 0.6667, 0.1667, 0.4352], ["Si", 0.8333, 0.5, 0.4352], ["Si", 0.0, 0.8333, 0.4352], ["Si", 0.0, 0.3333, 0.4352], ["C", 1.0, 0.5, 0.4216], ["C", 0.1667, 0.8333, 0.4216], ["C", 0.0, 0.0, 0.4216], ["C", 0.1667, 0.3333, 0.4216], ["C", 0.3333, 0.6667, 0.4216], ["C", 0.3333, 0.1667, 0.4216], ["C", 0.5, 0.5, 0.4216], ["C", 0.6667, 0.8333, 0.4216], ["C", 0.5, 1.0, 0.4216], ["C", 0.6667, 0.3333, 0.4216], ["C", 0.8333, 0.6667, 0.4216], ["C", 0.8333, 0.1667, 0.4216], ["Si", 1.0, 0.5, 0.38], ["Si", 0.1667, 0.8333, 0.38], ["Si", 0.0, 0.0, 0.38], ["Si", 0.1667, 0.3333, 0.38], ["Si", 0.3333, 0.6667, 0.38], ["Si", 0.3333, 0.1667, 0.38], ["Si", 0.5, 0.5, 0.38], ["Si", 0.6667, 0.8333, 0.38], ["Si", 0.5, 1.0, 0.38], ["Si", 0.6667, 0.3333, 0.38], ["Si", 0.8333, 0.6667, 0.38], ["Si", 0.8333, 0.1667, 0.38], ["C", 0.1667, 0.6667, 0.3662], ["C", 0.3333, 0.0, 0.3662], ["C", 0.1667, 0.1667, 0.3662], ["C", 0.3333, 0.5, 0.3662], ["C", 0.5, 0.8333, 0.3662], ["C", 0.5, 0.3333, 0.3662], ["C", 0.6667, 0.6667, 0.3662], ["C", 0.8333, 0.0, 0.3662], ["C", 0.6667, 0.1667, 0.3662], ["C", 0.8333, 0.5, 0.3662], ["C", 0.0, 0.8333, 0.3662], ["C", 0.0, 0.3333, 0.3662], ["H", 0.1667, 0.6667, 0.3428], ["H", 0.3333, 0.0, 0.3428], ["H", 0.1667, 0.1667, 0.3428], ["H", 0.3333, 0.5, 0.3428], ["H", 0.5, 0.8333, 0.3428], ["H", 0.5, 0.3333, 0.3428], ["H", 0.6667, 0.6667, 0.3428], ["H", 0.8333, 0.0, 0.3428], ["H", 0.6667, 0.1667, 0.3428], ["H", 0.8333, 0.5, 0.3428], ["H", 0.0, 0.8333, 0.3428], ["H", 0.0, 0.3333, 0.3428], ["Si", 0.0022, 0.4995, 0.0006], ["Si", 0.1667, 0.836, 0.001], ["Si", 0.0, 0.0036, 0.0002], ["Si", 0.166, 0.3358, 0.0004], ["Si", 0.3324, 0.6714, 0.0014], ["Si", 0.3269, 0.1686, 0.0017], ["Si", 0.499, 0.5096, 0.998], ["Si", 0.6677, 0.8389, 0.0021], ["Si", 0.4991, 0.0099, 0.9982], ["Si", 0.6656, 0.3358, 0.9982], ["Si", 0.8364, 0.6691, 0.9997], ["Si", 0.8347, 0.1696, 0.9998], ["C", 0.1657, 0.6689, 0.0146], ["C", 0.3323, 0.003, 0.0139], ["C", 0.1631, 0.1695, 0.0151], ["C", 0.3328, 0.5031, 0.0139], ["C", 0.4994, 0.8404, 0.0139], ["C", 0.499, 0.339, 0.0119], ["C", 0.6681, 0.669, 0.0133], ["C", 0.8344, 0.004, 0.0144], ["C", 0.6678, 0.1709, 0.0128], ["C", 0.8331, 0.5004, 0.0132], ["C", 0.0001, 0.8365, 0.014], ["C", 0.9995, 0.334, 0.0141], ["Si", 0.1664, 0.6669, 0.0556], ["Si", 0.3333, 0.0001, 0.0553], ["Si", 0.1658, 0.1671, 0.0558], ["Si", 0.3335, 0.5002, 0.0551], ["Si", 0.4998, 0.8352, 0.0552], ["Si", 0.5003, 0.3352, 0.0544], ["Si", 0.6668, 0.6664, 0.055], ["Si", 0.8337, 0.0009, 0.0555], ["Si", 0.6669, 0.1673, 0.0546], ["Si", 0.833, 0.4996, 0.0548], ["Si", 0.9998, 0.8339, 0.0552], ["Si", 0.9997, 0.3332, 0.0554], ["C", 0.1667, 0.5, 0.0689], ["C", 0.3333, 0.8333, 0.0689], ["C", 0.1667, 1.0, 0.0689], ["C", 0.3333, 0.3333, 0.0689], ["C", 0.5, 0.6667, 0.0689], ["C", 0.5, 0.1667, 0.0689], ["C", 0.6667, 0.5, 0.0689], ["C", 0.8333, 0.8333, 0.0689], ["C", 0.6667, 1.0, 0.0689], ["C", 0.8333, 0.3333, 0.0689], ["C", 0.0, 0.6667, 0.0689], ["C", 0.0, 0.1667, 0.0689], ["Si", 0.1667, 0.5, 0.1104], ["Si", 0.3333, 0.8333, 0.1104], ["Si", 0.1667, 1.0, 0.1104], ["Si", 0.3333, 0.3333, 0.1104], ["Si", 0.5, 0.6667, 0.1104], ["Si", 0.5, 0.1667, 0.1104], ["Si", 0.6667, 0.5, 0.1104], ["Si", 0.8333, 0.8333, 0.1104], ["Si", 0.6667, 1.0, 0.1104], ["Si", 0.8333, 0.3333, 0.1104], ["Si", 0.0, 0.6667, 0.1104], ["Si", 0.0, 0.1667, 0.1104], ["C", 0.1667, 0.6667, 0.1242], ["C", 0.3333, 0.0, 0.1242], ["C", 0.1667, 0.1667, 0.1242], ["C", 0.3333, 0.5, 0.1242], ["C", 0.5, 0.8333, 0.1242], ["C", 0.5, 0.3333, 0.1242], ["C", 0.6667, 0.6667, 0.1242], ["C", 0.8333, 0.0, 0.1242], ["C", 0.6667, 0.1667, 0.1242], ["C", 0.8333, 0.5, 0.1242], ["C", 0.0, 0.8333, 0.1242], ["C", 0.0, 0.3333, 0.1242], ["Si", 0.1667, 0.6667, 0.1656], ["Si", 0.3333, 0.0, 0.1656], ["Si", 0.1667, 0.1667, 0.1656], ["Si", 0.3333, 0.5, 0.1656], ["Si", 0.5, 0.8333, 0.1656], ["Si", 0.5, 0.3333, 0.1656], ["Si", 0.6667, 0.6667, 0.1656], ["Si", 0.8333, 0.0, 0.1656], ["Si", 0.6667, 0.1667, 0.1656], ["Si", 0.8333, 0.5, 0.1656], ["Si", 0.0, 0.8333, 0.1656], ["Si", 0.0, 0.3333, 0.1656], ["C", 1.0, 0.5, 0.1793], ["C", 0.1667, 0.8333, 0.1793], ["C", 0.0, 0.0, 0.1793], ["C", 0.1667, 0.3333, 0.1793], ["C", 0.3333, 0.6667, 0.1793], ["C", 0.3333, 0.1667, 0.1793], ["C", 0.5, 0.5, 0.1793], ["C", 0.6667, 0.8333, 0.1793], ["C", 0.5, 1.0, 0.1793], ["C", 0.6667, 0.3333, 0.1793], ["C", 0.8333, 0.6667, 0.1793], ["C", 0.8333, 0.1667, 0.1793], ["Si", 1.0, 0.5, 0.2208], ["Si", 0.1667, 0.8333, 0.2208], ["Si", 0.0, 0.0, 0.2208], ["Si", 0.1667, 0.3333, 0.2208], ["Si", 0.3333, 0.6667, 0.2208], ["Si", 0.3333, 0.1667, 0.2208], ["Si", 0.5, 0.5, 0.2208], ["Si", 0.6667, 0.8333, 0.2208], ["Si", 0.5, 1.0, 0.2208], ["Si", 0.6667, 0.3333, 0.2208], ["Si", 0.8333, 0.6667, 0.2208], ["Si", 0.8333, 0.1667, 0.2208], ["C", 0.1667, 0.6667, 0.2347], ["C", 0.3333, 0.0, 0.2347], ["C", 0.1667, 0.1667, 0.2347], ["C", 0.3333, 0.5, 0.2347], ["C", 0.5, 0.8333, 0.2347], ["C", 0.5, 0.3333, 0.2347], ["C", 0.6667, 0.6667, 0.2347], ["C", 0.8333, 0.0, 0.2347], ["C", 0.6667, 0.1667, 0.2347], ["C", 0.8333, 0.5, 0.2347], ["C", 0.0, 0.8333, 0.2347], ["C", 0.0, 0.3333, 0.2347], ["H", 0.1667, 0.6667, 0.2581], ["H", 0.3333, 0.0, 0.2581], ["H", 0.1667, 0.1667, 0.2581], ["H", 0.3333, 0.5, 0.2581], ["H", 0.5, 0.8333, 0.2581], ["H", 0.5, 0.3333, 0.2581], ["H", 0.6667, 0.6667, 0.2581], ["H", 0.8333, 0.0, 0.2581], ["H", 0.6667, 0.1667, 0.2581], ["H", 0.8333, 0.5, 0.2581], ["H", 0.0, 0.8333, 0.2581], ["H", 0.0, 0.3333, 0.2581], ["O", 0.0796, 0.5125, 0.7914], ["Ta", 0.5919, 0.9185, 0.8856], ["O", 0.4899, 0.771, 0.915], ["N", 0.4162, 0.656, 0.7734], ["Ta", 0.1205, 0.6881, 0.8295], ["Ta", 0.2399, 0.4527, 0.864], ["O", 0.0042, 0.8236, 0.6913], ["O", 0.159, 0.8249, 0.9649], ["Ta", 0.471, 0.6592, 0.6614], ["O", 0.1239, 0.825, 0.8563], ["O", 0.589, 0.0762, 0.9079], ["N", 0.6685, 0.6031, 0.78], ["Ta", 0.3148, 0.3129, 0.6614], ["N", 0.8094, 0.2927, 0.7525], ["Ge", 0.5011, 0.704, 0.9487], ["O", 0.3023, 0.8214, 0.8086], ["O", 0.6959, 0.9187, 0.7868], ["Ge", 0.0136, 0.665, 0.95], ["Ge", 0.7004, 0.6907, 0.8625], ["O", 0.5449, 0.7837, 0.6945], ["O", 0.8336, 0.9461, 0.6801], ["O", 0.2045, 0.7352, 0.7507], ["O", 0.9819, 0.7005, 0.8037], ["Ge", 0.7194, 0.8977, 0.7098], ["O", 0.0694, 0.2012, 0.9153], ["O", 0.4793, 0.2329, 0.7467], ["Ta", 0.9226, 0.106, 0.8774], ["O", 0.0999, 0.9402, 0.9122], ["N", 0.1226, 0.1944, 0.6876], ["N", 0.4877, 0.9695, 0.7584], ["N", 0.7909, 0.9883, 0.9089], ["Ta", 0.0891, 0.7698, 0.7234], ["N", 0.4339, 0.2427, 0.6823], ["Ge", 0.5071, 0.3535, 0.8726], ["O", 0.2964, 0.1593, 0.9669], ["N", 0.2589, 0.2866, 0.772], ["Ta", 0.2435, 0.4542, 0.7806], ["O", 0.0496, 0.2973, 0.863], ["O", 0.914, 0.5349, 0.851], ["N", 0.4751, 0.4934, 0.6411], ["Ta", 0.5424, 0.1891, 0.9309], ["O", 0.1502, 0.8296, 0.6368], ["Ge", 0.5585, 0.3073, 0.7126], ["O", 0.8574, 0.6661, 0.9638], ["Ta", 0.1663, 0.1091, 0.934], ["N", 0.8266, 0.6917, 0.8896], ["Ta", 0.4475, 0.0478, 0.8279], ["O", 0.6195, 0.1246, 0.8087], ["Ge", 0.5581, 0.1977, 0.6607], ["O", 0.4947, 0.0424, 0.9631], ["O", 0.1597, 0.3372, 0.9645], ["O", 0.3202, 0.1825, 0.6334], ["Ta", 0.2966, 0.135, 0.764], ["O", 0.6284, 0.5053, 0.8464], ["N", 0.0188, 0.5046, 0.9628], ["Ge", 0.8145, 0.2417, 0.7145], ["O", 0.8605, 0.1605, 0.6397], ["N", 0.6441, 0.3682, 0.8991], ["Ta", 0.6781, 0.0727, 0.7692], ["O", 0.847, 0.6819, 0.6374], ["O", 0.9009, 0.36, 0.9078], ["O", 0.4984, 0.5416, 0.962], ["N", 0.3174, 0.6677, 0.6399], ["N", 0.6687, 0.8467, 0.9648], ["Ge", 0.6188, 0.7427, 0.7711], ["Ge", 0.0052, 0.8459, 0.8804], ["O", 0.2007, 0.4959, 0.9082], ["O", 0.3417, 0.6796, 0.9657], ["O", 0.985, 0.3578, 0.6935], ["O", 0.3187, 0.0728, 0.8009], ["O", 0.8074, 0.7671, 0.8316], ["O", 0.625, 0.7984, 0.6368], ["O", 0.2627, 0.4451, 0.8219], ["Ge", 0.7448, 0.6171, 0.7418], ["O", 0.3677, 0.1637, 0.9167], ["Ge", 0.9652, 0.1002, 0.6615], ["O", 0.5028, 0.0364, 0.6398], ["Ge", 0.1427, 0.3507, 0.708], ["N", 0.9155, 0.6124, 0.7437], ["O", 0.6542, 0.3278, 0.9622], ["Ge", 0.0, 0.8334, 0.6532], ["N", 0.0118, 0.9952, 0.6372], ["O", 0.1688, 0.9693, 0.7415], ["O", 0.0141, 0.6479, 0.9123], ["O", 0.5763, 0.7468, 0.8648], ["Ge", 0.3601, 0.7954, 0.7709], ["Ge", 0.8247, 0.9943, 0.9473], ["O", 0.6648, 0.3388, 0.6363], ["O", 0.7519, 0.0499, 0.8575], ["Ta", 0.145, 0.5532, 0.6668], ["Ta", 0.779, 0.5896, 0.8122], ["O", 0.0007, 0.9962, 0.8642], ["O", 0.4651, 0.198, 0.8513], ["N", 0.151, 0.6827, 0.6932], ["N", 0.3696, 0.3962, 0.8776], ["O", 0.1347, 0.4104, 0.7432], ["O", 0.0041, 0.5063, 0.6365], ["N", 0.7284, 0.7786, 0.7373], ["N", 0.6679, 0.241, 0.6948], ["N", 0.9968, 0.0127, 0.9622], ["Ta", 0.8501, 0.4981, 0.8898], ["Ta", 0.058, 0.384, 0.9334], ["O", 0.1634, 0.3212, 0.6349], ["O", 0.8458, 0.1648, 0.963], ["O", 0.7855, 0.4283, 0.7975], ["O", 0.2084, 0.6156, 0.8545], ["O", 0.458, 0.9334, 0.8588], ["Ge", 0.9158, 0.4669, 0.7691], ["N", 0.7649, 0.0624, 0.7288], ["O", 0.6258, 0.4928, 0.7163], ["N", 0.2917, 0.4888, 0.6851]]}, "structure_after_r2scan": {"lattice_angstrom": [[9.228, 5.328, 0.0], [-9.228, 5.328, 0.0], [0.0, 0.0, 45.607]], "sites_fractional": [["Si", 0.998, 0.4975, 0.6005], ["Si", 0.1641, 0.8311, 0.6007], ["Si", 0.0014, 0.9965, 0.5996], ["Si", 0.1659, 0.3312, 0.5993], ["Si", 0.3289, 0.6651, 0.6012], ["Si", 0.329, 0.166, 0.5978], ["Si", 0.497, 0.4963, 0.6021], ["Si", 0.6603, 0.8269, 0.6013], ["Si", 0.5008, 0.0057, 0.6028], ["Si", 0.667, 0.3323, 0.6005], ["Si", 0.8336, 0.6666, 0.6012], ["Si", 0.8394, 0.1627, 0.6033], ["C", 0.1646, 0.6651, 0.587], ["C", 0.3325, 0.9988, 0.5876], ["C", 0.1632, 0.165, 0.5851], ["C", 0.3332, 0.5002, 0.587], ["C", 0.497, 0.8353, 0.5885], ["C", 0.5, 0.3326, 0.5868], ["C", 0.6647, 0.6628, 0.5879], ["C", 0.8306, 0.9946, 0.5881], ["C", 0.671, 0.1659, 0.5885], ["C", 0.8324, 0.4995, 0.5875], ["C", 0.9993, 0.8306, 0.5861], ["C", 0.9984, 0.331, 0.5873], ["Si", 0.1664, 0.6663, 0.5457], ["Si", 0.3333, 0.9993, 0.5458], ["Si", 0.1657, 0.1663, 0.5448], ["Si", 0.3335, 0.5002, 0.5458], ["Si", 0.4992, 0.8341, 0.5464], ["Si", 0.5003, 0.3341, 0.5456], ["Si", 0.6661, 0.6656, 0.5461], ["Si", 0.8324, 0.999, 0.5462], ["Si", 0.668, 0.1661, 0.5464], ["Si", 0.8332, 0.5001, 0.5459], ["Si", 0.9997, 0.8327, 0.5454], ["Si", 0.9992, 0.3325, 0.5458], ["C", 0.1667, 0.5, 0.532], ["C", 0.3333, 0.8333, 0.532], ["C", 0.1667, 1.0, 0.532], ["C", 0.3333, 0.3333, 0.532], ["C", 0.5, 0.6667, 0.532], ["C", 0.5, 0.1667, 0.532], ["C", 0.6667, 0.5, 0.532], ["C", 0.8333, 0.8333, 0.532], ["C", 0.6667, 1.0, 0.532], ["C", 0.8333, 0.3333, 0.532], ["C", 0.0, 0.6667, 0.532], ["C", 0.0, 0.1667, 0.532], ["Si", 0.1667, 0.5, 0.4905], ["Si", 0.3333, 0.8333, 0.4905], ["Si", 0.1667, 1.0, 0.4905], ["Si", 0.3333, 0.3333, 0.4905], ["Si", 0.5, 0.6667, 0.4905], ["Si", 0.5, 0.1667, 0.4905], ["Si", 0.6667, 0.5, 0.4905], ["Si", 0.8333, 0.8333, 0.4905], ["Si", 0.6667, 1.0, 0.4905], ["Si", 0.8333, 0.3333, 0.4905], ["Si", 0.0, 0.6667, 0.4905], ["Si", 0.0, 0.1667, 0.4905], ["C", 0.1667, 0.6667, 0.4766], ["C", 0.3333, 0.0, 0.4766], ["C", 0.1667, 0.1667, 0.4766], ["C", 0.3333, 0.5, 0.4766], ["C", 0.5, 0.8333, 0.4766], ["C", 0.5, 0.3333, 0.4766], ["C", 0.6667, 0.6667, 0.4766], ["C", 0.8333, 0.0, 0.4766], ["C", 0.6667, 0.1667, 0.4766], ["C", 0.8333, 0.5, 0.4766], ["C", 0.0, 0.8333, 0.4766], ["C", 0.0, 0.3333, 0.4766], ["Si", 0.1667, 0.6667, 0.4352], ["Si", 0.3333, 0.0, 0.4352], ["Si", 0.1667, 0.1667, 0.4352], ["Si", 0.3333, 0.5, 0.4352], ["Si", 0.5, 0.8333, 0.4352], ["Si", 0.5, 0.3333, 0.4352], ["Si", 0.6667, 0.6667, 0.4352], ["Si", 0.8333, 0.0, 0.4352], ["Si", 0.6667, 0.1667, 0.4352], ["Si", 0.8333, 0.5, 0.4352], ["Si", 0.0, 0.8333, 0.4352], ["Si", 0.0, 0.3333, 0.4352], ["C", 1.0, 0.5, 0.4216], ["C", 0.1667, 0.8333, 0.4216], ["C", 0.0, 0.0, 0.4216], ["C", 0.1667, 0.3333, 0.4216], ["C", 0.3333, 0.6667, 0.4216], ["C", 0.3333, 0.1667, 0.4216], ["C", 0.5, 0.5, 0.4216], ["C", 0.6667, 0.8333, 0.4216], ["C", 0.5, 1.0, 0.4216], ["C", 0.6667, 0.3333, 0.4216], ["C", 0.8333, 0.6667, 0.4216], ["C", 0.8333, 0.1667, 0.4216], ["Si", 1.0, 0.5, 0.38], ["Si", 0.1667, 0.8333, 0.38], ["Si", 0.0, 0.0, 0.38], ["Si", 0.1667, 0.3333, 0.38], ["Si", 0.3333, 0.6667, 0.38], ["Si", 0.3333, 0.1667, 0.38], ["Si", 0.5, 0.5, 0.38], ["Si", 0.6667, 0.8333, 0.38], ["Si", 0.5, 1.0, 0.38], ["Si", 0.6667, 0.3333, 0.38], ["Si", 0.8333, 0.6667, 0.38], ["Si", 0.8333, 0.1667, 0.38], ["C", 0.1667, 0.6667, 0.3662], ["C", 0.3333, 0.0, 0.3662], ["C", 0.1667, 0.1667, 0.3662], ["C", 0.3333, 0.5, 0.3662], ["C", 0.5, 0.8333, 0.3662], ["C", 0.5, 0.3333, 0.3662], ["C", 0.6667, 0.6667, 0.3662], ["C", 0.8333, 0.0, 0.3662], ["C", 0.6667, 0.1667, 0.3662], ["C", 0.8333, 0.5, 0.3662], ["C", 0.0, 0.8333, 0.3662], ["C", 0.0, 0.3333, 0.3662], ["H", 0.1667, 0.6667, 0.3428], ["H", 0.3333, 0.0, 0.3428], ["H", 0.1667, 0.1667, 0.3428], ["H", 0.3333, 0.5, 0.3428], ["H", 0.5, 0.8333, 0.3428], ["H", 0.5, 0.3333, 0.3428], ["H", 0.6667, 0.6667, 0.3428], ["H", 0.8333, 0.0, 0.3428], ["H", 0.6667, 0.1667, 0.3428], ["H", 0.8333, 0.5, 0.3428], ["H", 0.0, 0.8333, 0.3428], ["H", 0.0, 0.3333, 0.3428], ["Si", 0.0034, 0.4975, 0.0004], ["Si", 0.1681, 0.8345, 0.0009], ["Si", 0.0019, 0.0012, 0.0003], ["Si", 0.1679, 0.3345, 0.0007], ["Si", 0.334, 0.6697, 0.0011], ["Si", 0.3288, 0.1675, 0.0014], ["Si", 0.5006, 0.5073, 0.9981], ["Si", 0.669, 0.8367, 0.0021], ["Si", 0.5, 0.0064, 0.9985], ["Si", 0.6662, 0.3332, 0.9979], ["Si", 0.8379, 0.6671, 0.9994], ["Si", 0.8363, 0.1677, 0.9996], ["C", 0.1672, 0.6675, 0.0143], ["C", 0.3335, 0.0018, 0.0138], ["C", 0.1652, 0.1681, 0.0149], ["C", 0.3342, 0.5019, 0.0139], ["C", 0.5005, 0.8382, 0.0138], ["C", 0.5003, 0.3372, 0.0117], ["C", 0.6699, 0.6675, 0.0133], ["C", 0.8359, 0.0026, 0.0142], ["C", 0.6692, 0.1689, 0.0126], ["C", 0.8339, 0.4983, 0.0128], ["C", 0.0013, 0.8346, 0.014], ["C", 0.0006, 0.3322, 0.014], ["Si", 0.1667, 0.6667, 0.0554], ["Si", 0.3333, 0.9998, 0.0552], ["Si", 0.1659, 0.1667, 0.0556], ["Si", 0.3336, 0.5, 0.0551], ["Si", 0.4998, 0.8348, 0.0552], ["Si", 0.5003, 0.3347, 0.0544], ["Si", 0.6673, 0.6661, 0.0549], ["Si", 0.834, 0.0007, 0.0554], ["Si", 0.6672, 0.167, 0.0546], ["Si", 0.833, 0.4992, 0.0546], ["Si", 1.0, 0.8335, 0.0552], ["Si", 0.9997, 0.3329, 0.0553], ["C", 0.1667, 0.5, 0.0689], ["C", 0.3333, 0.8333, 0.0689], ["C", 0.1667, 1.0, 0.0689], ["C", 0.3333, 0.3333, 0.0689], ["C", 0.5, 0.6667, 0.0689], ["C", 0.5, 0.1667, 0.0689], ["C", 0.6667, 0.5, 0.0689], ["C", 0.8333, 0.8333, 0.0689], ["C", 0.6667, 1.0, 0.0689], ["C", 0.8333, 0.3333, 0.0689], ["C", 0.0, 0.6667, 0.0689], ["C", 0.0, 0.1667, 0.0689], ["Si", 0.1667, 0.5, 0.1104], ["Si", 0.3333, 0.8333, 0.1104], ["Si", 0.1667, 1.0, 0.1104], ["Si", 0.3333, 0.3333, 0.1104], ["Si", 0.5, 0.6667, 0.1104], ["Si", 0.5, 0.1667, 0.1104], ["Si", 0.6667, 0.5, 0.1104], ["Si", 0.8333, 0.8333, 0.1104], ["Si", 0.6667, 1.0, 0.1104], ["Si", 0.8333, 0.3333, 0.1104], ["Si", 0.0, 0.6667, 0.1104], ["Si", 0.0, 0.1667, 0.1104], ["C", 0.1667, 0.6667, 0.1242], ["C", 0.3333, 0.0, 0.1242], ["C", 0.1667, 0.1667, 0.1242], ["C", 0.3333, 0.5, 0.1242], ["C", 0.5, 0.8333, 0.1242], ["C", 0.5, 0.3333, 0.1242], ["C", 0.6667, 0.6667, 0.1242], ["C", 0.8333, 0.0, 0.1242], ["C", 0.6667, 0.1667, 0.1242], ["C", 0.8333, 0.5, 0.1242], ["C", 0.0, 0.8333, 0.1242], ["C", 0.0, 0.3333, 0.1242], ["Si", 0.1667, 0.6667, 0.1656], ["Si", 0.3333, 0.0, 0.1656], ["Si", 0.1667, 0.1667, 0.1656], ["Si", 0.3333, 0.5, 0.1656], ["Si", 0.5, 0.8333, 0.1656], ["Si", 0.5, 0.3333, 0.1656], ["Si", 0.6667, 0.6667, 0.1656], ["Si", 0.8333, 0.0, 0.1656], ["Si", 0.6667, 0.1667, 0.1656], ["Si", 0.8333, 0.5, 0.1656], ["Si", 0.0, 0.8333, 0.1656], ["Si", 0.0, 0.3333, 0.1656], ["C", 1.0, 0.5, 0.1793], ["C", 0.1667, 0.8333, 0.1793], ["C", 0.0, 0.0, 0.1793], ["C", 0.1667, 0.3333, 0.1793], ["C", 0.3333, 0.6667, 0.1793], ["C", 0.3333, 0.1667, 0.1793], ["C", 0.5, 0.5, 0.1793], ["C", 0.6667, 0.8333, 0.1793], ["C", 0.5, 1.0, 0.1793], ["C", 0.6667, 0.3333, 0.1793], ["C", 0.8333, 0.6667, 0.1793], ["C", 0.8333, 0.1667, 0.1793], ["Si", 1.0, 0.5, 0.2208], ["Si", 0.1667, 0.8333, 0.2208], ["Si", 0.0, 0.0, 0.2208], ["Si", 0.1667, 0.3333, 0.2208], ["Si", 0.3333, 0.6667, 0.2208], ["Si", 0.3333, 0.1667, 0.2208], ["Si", 0.5, 0.5, 0.2208], ["Si", 0.6667, 0.8333, 0.2208], ["Si", 0.5, 1.0, 0.2208], ["Si", 0.6667, 0.3333, 0.2208], ["Si", 0.8333, 0.6667, 0.2208], ["Si", 0.8333, 0.1667, 0.2208], ["C", 0.1667, 0.6667, 0.2347], ["C", 0.3333, 0.0, 0.2347], ["C", 0.1667, 0.1667, 0.2347], ["C", 0.3333, 0.5, 0.2347], ["C", 0.5, 0.8333, 0.2347], ["C", 0.5, 0.3333, 0.2347], ["C", 0.6667, 0.6667, 0.2347], ["C", 0.8333, 0.0, 0.2347], ["C", 0.6667, 0.1667, 0.2347], ["C", 0.8333, 0.5, 0.2347], ["C", 0.0, 0.8333, 0.2347], ["C", 0.0, 0.3333, 0.2347], ["H", 0.1667, 0.6667, 0.2581], ["H", 0.3333, 0.0, 0.2581], ["H", 0.1667, 0.1667, 0.2581], ["H", 0.3333, 0.5, 0.2581], ["H", 0.5, 0.8333, 0.2581], ["H", 0.5, 0.3333, 0.2581], ["H", 0.6667, 0.6667, 0.2581], ["H", 0.8333, 0.0, 0.2581], ["H", 0.6667, 0.1667, 0.2581], ["H", 0.8333, 0.5, 0.2581], ["H", 0.0, 0.8333, 0.2581], ["H", 0.0, 0.3333, 0.2581], ["O", 0.0865, 0.5011, 0.7918], ["Ta", 0.5976, 0.9083, 0.8855], ["O", 0.494, 0.7568, 0.9141], ["N", 0.4239, 0.6425, 0.773], ["Ta", 0.1269, 0.6745, 0.8294], ["Ta", 0.2437, 0.438, 0.8637], ["O", 0.0066, 0.8127, 0.6914], ["O", 0.161, 0.824, 0.9646], ["Ta", 0.4752, 0.6547, 0.6612], ["O", 0.1315, 0.8117, 0.8566], ["O", 0.5901, 0.0635, 0.9077], ["N", 0.6768, 0.5878, 0.7795], ["Ta", 0.3191, 0.3075, 0.6615], ["N", 0.8174, 0.2791, 0.7523], ["Ge", 0.5043, 0.6987, 0.9488], ["O", 0.3088, 0.8074, 0.8082], ["O", 0.7028, 0.9039, 0.7861], ["Ge", 0.0164, 0.6633, 0.9497], ["Ge", 0.7063, 0.6807, 0.8617], ["O", 0.5512, 0.7709, 0.6954], ["O", 0.8376, 0.9384, 0.6795], ["O", 0.2125, 0.7237, 0.7501], ["O", 0.9881, 0.687, 0.8039], ["Ge", 0.7277, 0.8845, 0.71], ["O", 0.077, 0.1913, 0.9148], ["O", 0.4882, 0.2211, 0.7465], ["Ta", 0.9294, 0.0936, 0.8772], ["O", 0.103, 0.9276, 0.9126], ["N", 0.1283, 0.1889, 0.6872], ["N", 0.4966, 0.9554, 0.7579], ["N", 0.7965, 0.979, 0.9089], ["Ta", 0.097, 0.7576, 0.7225], ["N", 0.4412, 0.2369, 0.6817], ["Ge", 0.5133, 0.3403, 0.8722], ["O", 0.3023, 0.1596, 0.9663], ["N", 0.2687, 0.2779, 0.77], ["Ta", 0.2511, 0.4413, 0.7803], ["O", 0.0536, 0.2828, 0.8618], ["O", 0.921, 0.5205, 0.8511], ["N", 0.477, 0.4902, 0.6407], ["Ta", 0.5442, 0.1776, 0.9312], ["O", 0.1506, 0.8254, 0.6367], ["Ge", 0.5651, 0.2961, 0.7123], ["O", 0.8601, 0.6644, 0.9634], ["Ta", 0.1687, 0.0981, 0.934], ["N", 0.8324, 0.6795, 0.8883], ["Ta", 0.4553, 0.0355, 0.8272], ["O", 0.6292, 0.1117, 0.8087], ["Ge", 0.5637, 0.1897, 0.6603], ["O", 0.4954, 0.0335, 0.963], ["O", 0.1623, 0.3344, 0.9647], ["O", 0.3216, 0.1806, 0.6331], ["Ta", 0.3048, 0.1228, 0.7633], ["O", 0.6348, 0.4928, 0.8462], ["N", 0.0211, 0.5021, 0.9623], ["Ge", 0.8185, 0.228, 0.7144], ["O", 0.8625, 0.1552, 0.6395], ["N", 0.6485, 0.3556, 0.8987], ["Ta", 0.6858, 0.0584, 0.7694], ["O", 0.847, 0.6795, 0.6373], ["O", 0.9053, 0.3483, 0.9075], ["O", 0.5011, 0.5373, 0.9621], ["N", 0.3194, 0.6596, 0.6397], ["N", 0.6701, 0.844, 0.9646], ["Ge", 0.6258, 0.7264, 0.7708], ["Ge", 0.012, 0.8328, 0.8806], ["O", 0.2027, 0.4832, 0.9077], ["O", 0.3451, 0.6774, 0.9652], ["O", 0.9871, 0.3436, 0.6931], ["O", 0.3266, 0.0594, 0.8], ["O", 0.8107, 0.754, 0.8302], ["O", 0.6254, 0.7958, 0.6365], ["O", 0.267, 0.4283, 0.8214], ["Ge", 0.7559, 0.6048, 0.7417], ["O", 0.3706, 0.1506, 0.916], ["Ge", 0.9683, 0.096, 0.6613], ["O", 0.5043, 0.0295, 0.6392], ["Ge", 0.1475, 0.3431, 0.7085], ["N", 0.9249, 0.598, 0.7429], ["O", 0.6555, 0.3219, 0.9618], ["Ge", 0.0012, 0.8284, 0.6534], ["N", 0.0149, 0.9913, 0.6371], ["O", 0.1799, 0.9609, 0.7401], ["O", 0.0176, 0.6384, 0.9122], ["O", 0.582, 0.7364, 0.8639], ["Ge", 0.3666, 0.7821, 0.7708], ["Ge", 0.828, 0.9898, 0.9474], ["O", 0.6674, 0.333, 0.6362], ["O", 0.7576, 0.0344, 0.8572], ["Ta", 0.1466, 0.54, 0.6657], ["Ta", 0.7849, 0.5744, 0.8124], ["O", 0.0046, 0.9811, 0.8638], ["O", 0.4751, 0.1876, 0.8501], ["N", 0.1531, 0.6688, 0.6926], ["N", 0.3725, 0.3793, 0.8762], ["O", 0.1373, 0.4023, 0.7435], ["O", 0.005, 0.5001, 0.6363], ["N", 0.7382, 0.7656, 0.7372], ["N", 0.6722, 0.2277, 0.6943], ["N", 0.9997, 0.0082, 0.962], ["Ta", 0.8542, 0.4863, 0.8898], ["Ta", 0.0621, 0.3799, 0.934], ["O", 0.1657, 0.3211, 0.6351], ["O", 0.8513, 0.1627, 0.9626], ["O", 0.7935, 0.4164, 0.7967], ["O", 0.2189, 0.6038, 0.8536], ["O", 0.4643, 0.9202, 0.8581], ["Ge", 0.9255, 0.4542, 0.7687], ["N", 0.7714, 0.0494, 0.7287], ["O", 0.6356, 0.482, 0.7161], ["N", 0.2955, 0.4808, 0.6849]]}, "definitions": "The barrier for holes is the channel's valence edge less the insulator's, and that for electrons is the insulator's conduction edge less the channel's. By our own rule, the glass's valence edge passes over one filled level for every 20 anions, which in oxides usually puts it 0.2 to 0.7 eV under the highest, and with nitrogen can put it further. Its conduction edge passes over up to as many empty levels that are spread over fewer than ten atoms.", "run_times": ["r²SCAN and HSE06 on the channel's crystal (8 atoms): 8 s on 16 vCPUs (Intel Xeon).", "melt, quench and vibrations of the glass with PET-MAD, 6 runs (107 atoms): 2,219 to 2,381 s each on 4 vCPUs (AMD EPYC).", "r²SCAN relaxation of the glass in the DFT code, 6 runs (107 atoms): 186 to 744 s each on 16 vCPUs (AMD EPYC, Intel Xeon).", "levels of the glass in the DFT code, once with HSE06 and twice with dielectric-dependent PBE0, 6 runs (107 atoms): 331 to 685 s each on 16 vCPUs (AMD EPYC, Intel Xeon).", "melt and quench of the insulator on the channel with PET-MAD, 10 runs (279 atoms): 1,032 to 4,275 s each on 16 vCPUs (AMD EPYC, Intel Xeon).", "r²SCAN relaxation of the stack in the DFT code, 10 runs (375 atoms): 176 to 463 s each on 16 vCPUs (AMD EPYC, Intel Xeon)."]}